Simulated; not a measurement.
{"layers_of": "CH3C", "formula": "C2H3", "series": "Only the coverage changes.", "face": "γ-TiAl(110)", "about": "Part of a network of reactions for the thermal atomic layer deposition of TiAl on itself. The slab was cut from the crystal at rev-vdW-DF2's lattice (a = 2.808, c = 4.064 Å), and is 8.4 Å thick, with its lowest 57% of atoms held and Al outermost. Its indices are those of the usual four-atom cell, whose a is √2 times that one. In rev-vdW-DF2 it had the lowest surface energy, by only 1 to 3%, of 8 endings of 5 low-index faces that aren't polar, each in its smallest cell, at chemical potentials midway between those of the film's equilibria with its two neighbouring solids. In rev-vdW-DF2's tests of this slab with Cl, CO and an adatom, a finer k-mesh than the energies' moved an energy of adsorption by up to 0.02 eV (1.3%), a wider cell (where the site was the same) by 0.02 eV (1.4%), and more held layers by 0.09 eV (6.0%), where the percentages are of those energies' mean size. The film is taken to be this form of the crystal, though it may grow in another, or be amorphous. The clean slab has no moment in rev-vdW-DF2, but r²SCAN+rVV10 has a magnetic state that is 5 meV an atom lower, which isn't used.", "method": "Plane-wave PAW DFT in our DFT code. rev-vdW-DF2 made the structures and vibrations, from starts that learned potentials proposed, and r²SCAN+rVV10, optB88-vdW and RPBE are single points on those structures. optB88-vdW is close kin to rev-vdW-DF2, so their agreement shows little. RPBE has no dispersion, so it binds large fragments too weakly, to the slab and to each other. A star marks what is adsorbed. Energies are electronic, with no zero-point energy unless they say so. PET-MAD ran with D3 dispersion. The slab is Al48Ti36, with its lowest 48 atoms held, in a cell of 1.37 nm² by 25 Å, with a dipole correction. Its k-mesh is 2×2 shifted for structures and 3×3 for energies, which are extrapolated from a Gaussian smearing of 0.2 eV. Each energy had a search for lower electronic states. rev-vdW-DF2's also tested for a magnet, and the other methods have spin only where it found one. Each layer is the lowest that was found with every copy whole and touching the slab, and with no atom of the slab over about 1.8 Å from its site. It has to repeat with the cell, so an order that doesn't fit is missed. Copies may not come within bonding distance, of about 1.25 single bonds, except by metal, Si or B atoms, or as bare P. Nothing here tests a layer against breaking up, or against a compound of the film.", "known_errors": ["Against 9 binding energies of H, O and small molecules on Ru, Rh and Ir, derived from measurements, the mean absolute error was 0.33 eV (29% of the mean size) in rev-vdW-DF2, 0.49 (43%) in r²SCAN+rVV10, 0.33 (29%) in optB88-vdW and 0.29 (25%) in RPBE. In rev-vdW-DF2, all of them were too strong. RPBE's error is mostly that of NH₃ and two alkanes, which it binds too weakly or not at all. In rev-vdW-DF2, 7 differences between them of over 0.2 eV (0.61 on average) were 25% off, and 100% had the right sign. So rev-vdW-DF2 missed our pass mark (0.2 eV and 25%, with differences under 50% off and 85% right in sign). Trends between faces are barely tested. No measured case had a halogen, a precursor or a large ligand, or was on Mo or a compound.", "Against the 7 densest layers seen in vacuum on Ru and Rh, the mean absolute error was 0.10 of a layer (17% of the mean size) in rev-vdW-DF2, 0.14 (23%) in r²SCAN+rVV10, 0.10 (17%) in optB88-vdW and 0.08 (14%) in RPBE. Ours end where one more molecule binds by under 30 kT, partly at assumed temperatures, and Cl's and Br's were 56% and 31% too dense in rev-vdW-DF2, though slow sticking may limit the measured ones. Against 2 measured falls of binding with coverage on Ru, the mean absolute error was 0.18 eV (41% of the mean size) in rev-vdW-DF2, 0.15 (34%) in r²SCAN+rVV10, 0.18 (40%) in optB88-vdW and 0.07 (16%) in RPBE. So rev-vdW-DF2 met our pass mark (20% in the layers, and 0.2 eV and 50% in the falls). No measured case was of a large ligand, or on Mo or a compound.", "For 42 random fragments and faces, a search twice as long from another seed differed by 0.010 eV a copy on average over 216 counts (4% of their mean change with coverage), and 0.24 at worst, where no atom of the slab had moved by over 0.8 Å. Where one had, it was 0.037 eV a copy on average over 69 counts (11% of their mean change with coverage), and 0.23 at worst.", "In 54 random cases with no spin in the narrower cells, VASP's r²SCAN+rVV10 gave the changes in a copy's mean energy with coverage within 0.011 eV of this program's on average (2.4% of their mean size), and 0.05 eV at worst."], "search": "At each count the learned potential PET-MAD began 64 to 96 relaxations, of ordered and random arrangements and of changes to the lowest. Another learned potential also ranked the lowest, with short anneals. DFT relaxed up to 4 of each count, and a lower one may exist.", "reaction": "2 CH4(g) → CH3C* + 2.5 H2(g)", "how_to_read": "A further copy's energy is the mean for those added since the row before. Structures have z from the clean slab's highest atom, and leave out H. Distances between copies leave out H. Only the last listed copy vibrates, with everything else still, and it needn't be a typical one.", "clean_face_in_rev-vdW-DF2": {"sides_Å": [[12.19, 0.0], [-4.06, 11.23]], "repeats_of_its_smallest_cell": 12, "work_function_eV": 4.29, "highest_atoms_Å": "Ti 6.10 0.00 -1.32; Ti 2.03 0.00 -1.32; Ti 10.16 0.00 -1.32; Ti 6.09 2.81 -1.32; Ti 2.03 2.81 -1.32; Ti 10.16 2.81 -1.32; Ti 6.09 5.62 -1.32; Ti 2.03 5.62 -1.32; Ti -2.03 5.62 -1.32; Ti 6.09 8.43 -1.32; Ti 2.03 8.43 -1.32; Ti -2.03 8.42 -1.32; Al 8.13 1.40 0.00; Al 4.06 1.40 0.00; Al 0.00 1.40 0.00; Al 8.13 4.21 0.00; Al 4.06 4.21 0.00; Al 0.00 4.21 0.00; Al 8.13 7.02 0.00; Al 4.06 7.02 0.00; Al 0.00 7.02 0.00; Al 8.13 9.83 0.00; Al 4.06 9.83 0.00; Al 0.00 9.83 0.00"}, "layers": [{"copies": 1, "per_nm²": 0.7, "each_further_copy_eV": {"rev-vdW-DF2": 1.45, "r²SCAN+rVV10": 1.62, "optB88-vdW": 1.43, "RPBE": 2.18, "range": "0.75 eV, 45% of their mean size (0.19 eV without RPBE)", "signs": "agree"}, "in_rev-vdW-DF2": {"copies_by_their_bonds": {"C to 2 Al and 2 Ti": 1}, "bonds_to_the_slab_Å": {"C–Al": "2.11", "C–Ti": "2.09 to 2.19"}, "mean_bader_charge_e": -1.78, "work_function_eV": 4.13, "largest_move_of_a_slab_atom_Å": 0.09, "the_last_copy's_wavenumbers_cm-1": "39 128 178 215 331 485 974 984 986 1347 1408 1409 2838 2869 2945", "structure_Å": "C 2.03 4.27 0.39; C 2.03 4.17 1.93"}}, {"copies": 4, "per_nm²": 2.9, "each_further_copy_eV": {"rev-vdW-DF2": 1.44, "r²SCAN+rVV10": 1.63, "optB88-vdW": 1.42, "RPBE": 2.2, "range": "0.78 eV, 47% of their mean size (0.21 eV without RPBE)", "signs": "agree"}, "mean_of_all_copies_eV": {"rev-vdW-DF2": 1.44, "r²SCAN+rVV10": 1.62, "optB88-vdW": 1.42, "RPBE": 2.19}, "in_rev-vdW-DF2": {"copies_by_their_bonds": {"C to 2 Al and 2 Ti": 4}, "bonds_to_the_slab_Å": {"C–Al": "2.09", "C–Ti": "2.13 to 2.15"}, "to_the_nearest_other_copy_Å": "4.79 to 4.80", "mean_bader_charge_e": -1.82, "work_function_eV": 3.75, "largest_move_of_a_slab_atom_Å": 0.09, "the_last_copy's_wavenumbers_cm-1": "81 138 156 256 328 510 973 977 995 1347 1396 1419 2797 2889 2932", "structure_Å": "C 10.16 4.21 0.37; C 10.07 4.21 1.91; C 2.03 9.83 0.37; C 1.94 9.83 1.91; C 2.03 1.41 0.37; C 2.12 1.40 1.91; C 6.10 7.03 0.37; C 6.18 7.02 1.91"}}, {"copies": 6, "per_nm²": 4.4, "each_further_copy_eV": {"rev-vdW-DF2": 1.93, "r²SCAN+rVV10": 2.15, "optB88-vdW": 1.87, "RPBE": 2.69, "range": "0.82 eV, 38% of their mean size (0.28 eV without RPBE)", "signs": "agree"}, "mean_of_all_copies_eV": {"rev-vdW-DF2": 1.6, "r²SCAN+rVV10": 1.8, "optB88-vdW": 1.57, "RPBE": 2.36}, "in_rev-vdW-DF2": {"copies_by_their_bonds": {"C to 2 Al and 2 Ti": 5, "C to 2 Al and 1 Ti": 1}, "bonds_to_the_slab_Å": {"C–Al": "2.00 to 2.11", "C–Ti": "2.05 to 2.24"}, "to_the_nearest_other_copy_Å": "3.46 to 4.69", "mean_bader_charge_e": -1.79, "work_function_eV": 3.62, "largest_move_of_a_slab_atom_Å": 0.26, "the_last_copy_is_bonded": "C to 2 Al and 1 Ti", "the_last_copy's_wavenumbers_cm-1": "152 159 175 325 362 384 969 993 1032 1335 1411 1426 2865 2912 2925", "structure_Å": "C 2.00 9.66 0.38; C 1.87 9.63 1.92; C 6.07 4.36 0.39; C 6.11 4.28 1.93; C -1.99 6.99 0.36; C -2.09 7.00 1.90; C 10.15 1.27 0.41; C 10.17 1.34 1.95; C 2.03 1.41 0.39; C 2.09 1.41 1.93; C 5.17 8.30 0.74; C 5.62 8.33 2.20"}}, {"copies": 8, "per_nm²": 5.8, "each_further_copy_eV": {"rev-vdW-DF2": 2.22, "r²SCAN+rVV10": 2.47, "optB88-vdW": 2.17, "RPBE": 3.08, "range": "0.91 eV, 37% of their mean size (0.30 eV without RPBE)", "signs": "agree"}, "mean_of_all_copies_eV": {"rev-vdW-DF2": 1.76, "r²SCAN+rVV10": 1.97, "optB88-vdW": 1.72, "RPBE": 2.54}, "in_rev-vdW-DF2": {"copies_by_their_bonds": {"C to 2 Al and 2 Ti": 6, "C to 2 Al and 1 Ti": 2}, "bonds_to_the_slab_Å": {"C–Al": "1.98 to 2.14", "C–Ti": "2.01 to 2.53"}, "to_the_nearest_other_copy_Å": "3.30 to 4.07", "mean_bader_charge_e": -1.75, "work_function_eV": 3.53, "largest_move_of_a_slab_atom_Å": 0.23, "the_last_copy_is_bonded": "C to 2 Al and 2 Ti", "the_last_copy's_wavenumbers_cm-1": "94 132 182 256 331 514 974 987 994 1339 1402 1412 2816 2860 2927", "structure_Å": "C 2.05 7.12 0.41; C 2.05 7.05 1.95; C 10.13 1.07 0.39; C 10.26 1.02 1.93; C 10.12 4.36 0.44; C 10.11 4.42 1.98; C 6.09 3.73 0.46; C 6.21 3.66 1.99; C 6.12 7.05 0.42; C 6.09 7.18 1.95; C 2.91 11.02 0.72; C 2.45 11.01 2.16; C 2.89 2.67 0.75; C 2.39 2.70 2.19; C -2.06 9.95 0.38; C -2.10 9.89 1.92"}}, {"copies": 10, "per_nm²": 7.3, "each_further_copy_eV": {"rev-vdW-DF2": 2.42, "r²SCAN+rVV10": 2.59, "optB88-vdW": 2.31, "RPBE": 3.42, "range": "1.11 eV, 41% of their mean size (0.28 eV without RPBE)", "signs": "agree"}, "mean_of_all_copies_eV": {"rev-vdW-DF2": 1.89, "r²SCAN+rVV10": 2.09, "optB88-vdW": 1.84, "RPBE": 2.72}, "in_rev-vdW-DF2": {"copies_by_their_bonds": {"C to 2 Al and 2 Ti": 6, "C to 2 Al and 1 Ti": 4}, "bonds_to_the_slab_Å": {"C–Al": "1.98 to 2.18", "C–Ti": "1.99 to 2.63"}, "to_the_nearest_other_copy_Å": "3.14 to 3.36", "mean_bader_charge_e": -1.72, "work_function_eV": 3.43, "largest_move_of_a_slab_atom_Å": 0.35, "the_last_copy_is_bonded": "C to 2 Al and 2 Ti", "the_last_copy's_wavenumbers_cm-1": "179 192 261 310 322 509 968 982 991 1341 1419 1428 2860 2896 2987", "structure_Å": "C 2.00 4.81 0.46; C 2.22 4.88 1.97; C 2.10 1.56 0.48; C 2.02 1.51 2.01; C -1.21 5.83 0.69; C -1.83 5.90 2.08; C 2.93 8.48 0.74; C 2.34 8.46 2.14; C 7.17 11.19 0.81; C 7.09 11.07 2.34; C -1.94 9.58 0.40; C -1.74 9.44 1.92; C 6.11 7.45 0.39; C 6.22 7.51 1.93; C 9.18 2.78 0.74; C 9.49 2.66 2.23; C 6.04 0.94 0.50; C 6.09 0.91 2.03; C 6.00 4.07 0.43; C 5.85 4.16 1.96"}}, {"copies": 12, "per_nm²": 8.8, "mean_of_all_copies_eV": {"rev-vdW-DF2": 2.05, "r²SCAN+rVV10": 2.25, "optB88-vdW": 1.97, "RPBE": 2.89}, "in_rev-vdW-DF2": {"copies_by_their_bonds": {"C to 2 Al and 1 Ti": 6, "C to 3 Al and 1 Ti": 2, "C to 3 Al and 2 Ti": 2, "C to 2 Al and 2 Ti": 2}, "bonds_to_the_slab_Å": {"C–Al": "1.98 to 2.42", "C–Ti": "1.94 to 2.47"}, "to_the_nearest_other_copy_Å": "3.04 to 3.38", "work_function_eV": 3.42, "largest_move_of_a_slab_atom_Å": 1.42, "the_last_copy_is_bonded": "C to 2 Al and 2 Ti", "the_last_copy's_wavenumbers_cm-1": "152 179 247 273 325 602 948 969 1002 1349 1406 1423 2863 2909 2961", "structure_Å": "C 0.66 2.90 1.24; C 0.38 3.04 2.73; C 6.90 2.68 0.63; C 7.00 2.44 2.16; C 9.42 5.22 0.74; C 9.77 4.85 2.18; C 7.79 8.56 1.36; C 7.69 8.93 2.83; C 4.72 8.52 1.24; C 4.45 8.66 2.73; C 1.93 0.24 0.50; C 1.95 0.15 2.02; C 1.29 10.84 0.74; C 1.64 10.46 2.18; C 6.00 5.86 0.50; C 6.02 5.77 2.02; C -1.23 8.30 0.63; C -1.12 8.06 2.16; C 1.93 6.97 0.35; C 1.93 6.67 1.87; C 3.73 2.94 1.36; C 3.63 3.31 2.83; C 10.06 1.35 0.35; C 10.06 1.05 1.87"}}, {"copies": 13, "per_nm²": 9.5, "mean_of_all_copies_eV": {"rev-vdW-DF2": 2.13, "r²SCAN+rVV10": 2.34, "optB88-vdW": 2.06, "RPBE": 3.01}, "in_rev-vdW-DF2": {"copies_by_their_bonds": {"C to 2 Al and 1 Ti": 7, "C to 2 Al and 2 Ti": 3, "C to 3 Al and 1 Ti": 2, "C to 1 Al and 2 Ti": 1}, "bonds_to_the_slab_Å": {"C–Al": "1.98 to 2.25", "C–Ti": "1.90 to 2.43"}, "to_the_nearest_other_copy_Å": "2.99 to 3.16", "work_function_eV": 3.3, "largest_move_of_a_slab_atom_Å": 1.6, "the_last_copy_is_bonded": "C to 2 Al and 1 Ti", "the_last_copy's_wavenumbers_cm-1": "245 281 355 368 383 517 966 983 1057 1329 1418 1434 2823 2885 3082", "structure_Å": "C 3.67 5.55 1.42; C 3.75 5.44 2.95; C -1.55 8.55 0.65; C -1.92 8.44 2.12; C 0.59 -0.02 1.32; C 0.31 -0.05 2.82; C 1.87 8.19 0.51; C 2.00 8.13 2.03; C 0.54 5.58 1.38; C 0.29 5.55 2.89; C 10.01 1.21 0.36; C 9.94 1.38 1.89; C 2.29 2.50 0.54; C 2.30 2.57 2.05; C 6.84 0.04 0.59; C 6.85 0.08 2.13; C -0.29 11.13 1.48; C -0.21 11.15 3.00; C 6.94 5.92 0.61; C 7.10 6.32 2.11; C 10.04 4.67 0.30; C 9.83 4.56 1.82; C 5.33 8.77 0.78; C 5.57 9.04 2.27; C 5.62 2.95 0.68; C 6.09 3.25 2.09"}}], "denser_layers": "With 14 copies PET-MAD's relaxations left no such layer: two copies came within bonding distance (62 starts); one of the slab's atoms left its site (2 starts). DFT didn't try that count. So the last row is where the search ended, and a real layer may saturate before or after it.", "whether_the_methods_agree_on_further_copies": {"margin_eV": 0.05, "on_each_member's_sign": {"agree": 5, "disagree": 0}, "on_each_pair's_order": {"agree": 9, "disagree": 0, "too_close_to_tell": 1}}, "doubts": ["Some of these results are doubtful; see the notes after them."], "notes_on_the_results": {"doubts": ["With 12, 13 in the cell, atoms of the slab move by up to 1.6 Å, which the listed structures don't show. So those energies include a lifting of atoms or a rebuilding of the face, which wasn't searched for itself. They can lie several eV a cell above the lowest, so no further copy's energy is listed between such a row and the next."]}, "run_times": ["a search for a fragment's layers with the learned potential PET-MAD (154 atoms): 3,823 s on 16 vCPUs (AMD EPYC).", "anneals by molecular dynamics, and relaxations with a learned potential, and not DFT, 7 runs (89 to 149 atoms): 102 to 124 s each on one shared H100.", "relaxations with a learned potential, and not DFT, 7 runs (89 to 149 atoms): 1 to 3 s each on one shared H100.", "rev-vdW-DF2 relaxation of a slab in our DFT code, 27 runs (84 to 149 atoms): 24 to 376 s each on 16 vCPUs (AMD EPYC, Intel Xeon).", "rev-vdW-DF2 single point on a slab in our DFT code, with a search for lower electronic states, 9 runs (84 to 149 atoms): 22 to 650 s each on 16 vCPUs (AMD EPYC).", "r²SCAN+rVV10 single point on a slab in our DFT code, with a search for lower electronic states, 8 runs (84 to 149 atoms): 85 to 246 s each on 16 vCPUs (AMD EPYC).", "optB88-vdW single point on a slab in our DFT code, with a search for lower electronic states, 8 runs (84 to 149 atoms): 35 to 124 s each on 16 vCPUs (AMD EPYC).", "RPBE single point on a slab in our DFT code, with a search for lower electronic states, 8 runs (84 to 149 atoms): 26 to 187 s each on 16 vCPUs (AMD EPYC, Intel Xeon).", "rev-vdW-DF2 force constants of an adsorbate by finite differences in our DFT code, 7 runs (89 to 149 atoms): 471 to 1,274 s each on 16 vCPUs (AMD EPYC)."]}